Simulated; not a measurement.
{"formula": "Tl2U3NpO12", "space_group": "R-3m", "property": "band gap", "method": {"name": "HSE06, without phonons or spin–orbit coupling", "program": "dft", "known_error": "We have no test on such magnets, and in our tests on four magnetic dioxides of actinides HSE06 missed the measured gap by 0.3 eV on average."}, "notes": ["The least direct gap is taken within one spin.", "Spin–orbit coupling, which is left out, may narrow this gap.", "In our tests on 202 insulators with thallium, it took 0.15 eV off the gap in the median, and up to 1.0.", "HSE06 with spin–orbit coupling isn't set up here for magnets.", "Coordinates of k are in the reciprocal axes of the conventional cell.", "The remaining notes are on the crystal's structure and ground state.", "A partly filled 5f shell has several states in r²SCAN, and a calculation can end in one that is up to 0.1 eV per atom above the lowest, with another gap and another ranking of the magnetic orders.", "The ground state's moments on neptunium are the spins alone, without the orbital moments that spin–orbit coupling brings. The real moments on neptunium, and their order, may be quite different, or they may vanish.", "r²SCAN puts the filled 5f levels of neptunium too high and the empty ones too low, so the real gap may be much wider than r²SCAN's, as it was by 1.5 to 2 eV in our tests of three dioxides.", "The ground state's two gaps alone don't show whether spin–orbit coupling has inverted the bands.", "r²SCAN can choose the wrong magnetic order, or give one to a crystal that really has none."], "caution": "Some of these results are doubtful; see the notes after them.", "structure": {"cell": {"a": 8.026, "c": 19.399}, "sites": [["Tl", "6c", 0, 0, 0.3174], ["U", "9d", 0.5, 0, 0.5], ["Np", "3a", 0, 0, 0], ["O", "18h", 0.1191, 0.8809, 0.19], ["O", "18h", 0.1312, 0.8688, 0.934]], "relaxed_in": "r²SCAN", "starting_structure": "a calculated one from the Alexandria database"}, "values": {"band_gap_eV": 2.71, "gap_type": "indirect", "valence_top_at": "zone-boundary point k = (0.5, 0, 0.5)", "conduction_bottom_at": "zone-boundary point k = (0, 0, 1.5)", "least_direct_gap_eV": 2.76, "least_direct_gap_at": "zone-boundary point k = (0, 0, 1.5)", "band_gap_with_spin_orbit_eV": null}, "ground_state": {"method": "r²SCAN", "program": "dft", "energy_above_hull_meV_per_atom": 72, "band_gap_eV": 0.53, "band_gap_with_spin_orbit_eV": 0.35, "magnetic_order": "ferromagnetic", "kind_of_order_is_decided_in_this_method": false}, "notes_on_the_results": {"notes": ["Both edges belong to the majority spin.", "HSE06's state is the lower of two that were found with the d or f orbitals filled differently, by 8 meV per atom.", "The remaining notes are on the crystal's structure and ground state.", "The magnetic order is undecided, since the lowest states are too close to rank with confidence. The spins lie 8.0 Å or more apart and hardly couple, so they would be paramagnetic at all but the lowest temperatures."]}, "run_times": {"this_property": ["HSE06 single point with band energies, 2 runs (18 atoms, 3×3×3 k-mesh, bands at 3 k-points, spin-polarised): 3.5 to 4.1 min each on 16 vCPUs (Intel Xeon).", "PBEsol+U single point, 2 runs (18 atoms, 2×2×2 k-mesh, spin-polarised): 26 to 31 s each on 4 vCPUs (Intel Xeon).", "PBEsol+U search for the lowest filling of the orbitals (18 atoms, 2×2×2 k-mesh, spin-polarised, light settings): 3.0 min on 4 vCPUs (Intel Xeon).", "Together these used 2.3 vCPU-hours."]}}